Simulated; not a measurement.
{"formula": "TiN", "space_group": "Fm-3m", "property": "a calculation that gave no result", "of": "the optical frequencies, with the atoms that move in each", "method": {"name": "lattice dynamics at Γ, starting from the crystal as relaxed in r²SCAN0", "program": "our DFT code", "in_general": "The harmonic frequencies at the zone centre of the primitive cell are calculated in the ground state's own method and magnetic order, for a metal or an insulator. They leave out the longitudinal shift, anharmonicity and the rest of the zone, so they can't show that a crystal is stable. Against 15 or more crystals' measurements, r²SCAN's and HSE06's highest frequency was typically 2 or 3% off, more if soft. Our DFT code gives the force constants, or VASP the forces on displaced atoms, from which our own scripts take them. The scripts impose the crystal's symmetry and the acoustic sum rule, and find the modes."}, "notes": ["Its times may leave out other runs that it had begun."], "structure": {"cell": {"a": 4.204}, "sites": [["Ti", "4a", 0, 0, 0], ["N", "4b", 0.5, 0.5, 0.5]], "relaxed_in": "r²SCAN0", "starting_structure": "a measured one from the Crystallography Open Database"}, "notes_on_the_results": {"notes": ["It was stopped before it finished."]}, "run_times": {"this_calculation": ["Our DFT code, r²SCAN0 finite-difference Γ-point phonons with their ground state, unfinished (4 atoms, 5,324 k-points, spin-polarised): 17 h on 32 vCPUs (Intel Xeon)."]}}